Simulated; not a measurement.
{"formula": "LiHoW2O8", "space_group": "P2/c", "property": "effective masses", "method": {"name": "r²SCAN without spin–orbit coupling or phonons, as the bare bands' conductivity masses, averaged over each edge's carriers at 300 K", "program": "Our DFT code and BoltzTraP2 26.3.1"}, "notes": ["A carrier's mass is the harmonic mean over directions.", "The distance to the next band is the least at one k-point, among the states within 0.1 eV of the edge.", "Spin–orbit coupling on its heavy atoms can change the masses markedly.", "Real 4f levels, which are left out, can lie within the gap, and then take the place of a band edge.", "Coordinates of k are in the reciprocal axes of the conventional cell.", "The remaining notes are on the crystal's structure and ground state.", "Ho is calculated as trivalent, with its 4f electrons held in the core, so their moment and levels are left out. Its PAW file is pslibrary's, regenerated with an added f projector that was set by agreement with VASP.", "The gap in r²SCAN is usually too narrow, but the 4f levels that are left out, above all Pr's and Tb's, can really lie inside a wide gap, and make the real one narrower still.", "The ground state's values with spin–orbit coupling are our DFT code's without it, plus the changes that VASP finds in r²SCAN, since our DFT code can't add it with our PAW files that hold 4f electrons in the core."], "caution": "Some of these results are doubtful; see the notes after them.", "structure": {"cell": {"a": 4.976, "b": 5.842, "c": 10.849, "beta": 113.82}, "sites": [["Li", "2e", 0, 0.2615, 0.25], ["Ho", "2f", 0.5, 0.6925, 0.25], ["W", "4g", 0.2658, 0.1813, 0.0176], ["O", "4g", 0.1483, 0.1085, 0.5955], ["O", "4g", 0.2268, 0.373, 0.1364], ["O", "4g", 0.2867, 0.3692, 0.8919], ["O", "4g", 0.3527, 0.0864, 0.3863]], "relaxed_in": "r²SCAN", "starting_structure": "a calculated one from the Materials Project"}, "values": {"electron_mass_mₑ": 5.2, "electron_masses_by_direction_mₑ": {"along b": 3.4, "at 9° from the normal to the bc plane": 5.0, "at 9° from c": 12}, "electron_density_of_states_mass_mₑ": 5.4, "effective_density_of_conduction_states_at_300_K_per_cm3": 3.2e+20, "conduction_bottom_at": "zone-boundary point k = (0, 0.5, 0)", "distance_to_the_next_conduction_band_eV": 0.0, "hole_mass_mₑ": 3.4, "hole_masses_by_direction_mₑ": {"along b": 2.4, "at 11° from [10−1]": 3.0, "at 31° from the normal to the bc plane": 8.8}, "hole_density_of_states_mass_mₑ": 4.1, "effective_density_of_valence_states_at_300_K_per_cm3": 2.1e+20, "valence_top_at": "zone-boundary point k = (0.5, 0, 0)", "distance_to_the_next_valence_band_eV": 0.0}, "ground_state": {"method": "r²SCAN", "program": "our DFT code", "energy_above_hull_meV_per_atom": 0, "magnetic_order_without_4f_moments": "none"}, "notes_on_the_results": {"notes": ["A check of the slopes at some points suggests that the interpolation makes the holes about 9% too heavy."], "on_the_method": {"known_error": "We have no test on bands as narrow as its electrons' and holes', whose masses depend strongly on the functional, and whose real carriers often hop as small polarons."}}, "run_times": {"this_property": ["Our DFT code, r²SCAN single point with band energies, 5 runs (24 atoms, 36 k-points): from 9 s (bands at 57 k-points) to 25 s (bands at 320 k-points) on 16 vCPUs (AMD EPYC), summing to 1.7 min.", "Our DFT code, r²SCAN single point with band energies (24 atoms, 36 k-points, bands at 12 k-points): 13 s on 4 vCPUs (AMD EPYC).", "BoltzTraP2, band interpolation and Boltzmann transport (24 atoms, 11 bands, 527 irreducible k-points): 30 s on 4 vCPUs (AMD EPYC).", "Together these used 30 vCPU-minutes."]}}